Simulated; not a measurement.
{"formula": "Ta0.5Hf0.5Al3", "space_group": "I4/mmm", "property": "random alloy", "of": {"alloy": "Ta1-xHfxAl3", "x": 0.5}, "method": {"name": "r²SCAN on a special quasirandom cell of 64 atoms, at 0 K and without the entropy of mixing", "program": "The DFT code, and icet 4.0 for the arrangement", "known_error": "We have no test on such alloys, and in our tests on eight alloys of two metals, the mixing energy missed the measured or fitted one by 17 meV per atom on average, and by 48 in Cu–Au."}, "notes": ["Neither end member was found to have moments, and the cell was calculated without spin.", "The distances are means over each shared site's 12 nearest atoms.", "The formation energy is relative to hcp Hf, bcc Ta and fcc Al."], "structure": {"cell": {"a": 3.873, "c": 8.692}, "sites": [[{"Ta": 0.5, "Hf": 0.5}, "2a", 0, 0, 0], ["Al", "2b", 0, 0, 0.5], ["Al", "4d", 0, 0.5, 0.25]], "relaxed_in": "r²SCAN", "starting_structure": "one between the relaxed TaAl3 and HfAl3, both begun in the structure of TaAl3, which is a measured one from the Crystallography Open Database"}, "values": {"mixing_energy_meV_per_atom": 1.4, "interaction_parameter_eV_per_shared_site": 0.022, "formation_energy_eV_per_atom": -0.396, "density_g_per_cm3": 6.64, "volume_Å3_per_atom": 16.3, "volume_above_vegards_law_percent": -0.1, "mean_nearest_neighbour_distances_Å": {"Ta–Al": 2.84, "Hf–Al": 2.87}}, "ground_state": {"method": "r²SCAN", "program": "dft", "energy_above_hull_meV_per_atom": 8}, "notes_on_the_results": {"notes": ["Among measured and predicted phases the hull is of HfAl3 (I4/mmm) and TaAl3 (I4/mmm), and lies 7 meV per atom below the end members in this structure, from which the mixing energy is taken.", "The mixing energy takes the end members on the cell's own k-points, and would be 1.8 meV per atom with them on their usual meshes. In our tests on small cells of metals, the k-points left errors of up to 4 meV per atom in the mixing energy.", "The structure is the supercell's average, in TaAl3's symmetry, and the atoms lie up to 0.04 Å from its sites. A learned potential took the relaxation's first steps, and DFT finished it.", "Another structure of this formula, one built by analogy with a form of TiTaAl₆, in space group P4/mmm, is level with the crystal, and has nearly the same volume."]}, "run_times": {"this_property": ["r²SCAN single point, 12 runs: from 3 s (4 atoms, 512 k-points, spin-polarised, light settings) to 13 s (8 atoms, 256 k-points, spin-polarised, light settings) on 4 vCPUs, summing to 82 s.", "r²SCAN single point (64 atoms, 5×5×5 k-mesh): 3.4 min on 16 vCPUs (AMD EPYC).", "r²SCAN relaxation, 3 runs (4 atoms): from 5 s (600 k-points, 5 steps) to 10 s (3,456 k-points, 5 steps) on 4 vCPUs (AMD EPYC), summing to 23 s.", "r²SCAN relaxation, 2 runs: 8 s (4 atoms, 3,200 k-points, 5 steps) and 2.2 min (64 atoms, 48 k-points, 4 steps) on 16 vCPUs (AMD EPYC).", "r²SCAN single point with band energies, 5 runs (4 atoms): from 3 s (800 k-points, bands at 32 k-points) to 12 s (800 k-points, bands at 969 k-points) on 4 vCPUs, summing to 37 s.", "r²SCAN single point with density of states (4 atoms, 3,087 k-points): 3 s on 16 vCPUs (AMD EPYC).", "r²SCAN+SOC single point with density of states (4 atoms, 3,087 k-points): 8 s on 16 vCPUs (AMD EPYC).", "r²SCAN+SOC single point with band energies (4 atoms, 3,087 k-points, bands at 11 k-points): 15 s on 4 vCPUs (Intel Xeon 6975P-C).", "The learned potential PET-MAD, first guess at the structure, which DFT may not use (4 atoms): 16 s on 4 vCPUs (AMD EPYC).", "The learned potential PET-MAD, relaxations of the shaken end members, with the choice of their supercell (64 atoms): 37 s on 4 vCPUs (AMD EPYC).", "icet and the learned potential PET-MAD, search for a special quasirandom structure, and its relaxation to start DFT from (64 atoms): 38 s on 4 vCPUs (AMD EPYC).", "Together these used 1.8 vCPU-hours.", "Of these, the runs added for a random alloy's supercell (methods run: r²SCAN, a learned potential) used 1.8 vCPU-hours.", "A calculation may also rest on runs that weren't added for it.", "Its runs, timed or not, include those on its pure end members."]}}